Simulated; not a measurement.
{"formula": "ZnGa3As4", "space_group": "I-42m", "property": "Bader charges", "method": {"name": "r²SCAN, with Bader's analysis of the density", "program": "our DFT code", "known_error": "In our tests on over 100 crystals, our DFT code's and VASP's mean charges of an element differed by 0.01 e in the median, and by about 0.3 e at most, in perchlorates, where our DFT code's match a calculation with all the electrons."}, "notes": ["A Bader charge is not an oxidation state: in a salt it's usually smaller, and in an alloy it also counts how the atoms share the space.", "Our own script averages the atoms' charges, and gives any maximum of the density on a bond between two like atoms of a non-metal or metalloid to those atoms.", "Electrons between the atoms, as in an electride, count as an atom's unless the density has a maximum there."], "structure": {"cell": {"a": 5.651, "c": 11.31}, "sites": [["Zn", "2a", 0, 0, 0], ["Ga", "2b", 0, 0, 0.5], ["Ga", "4d", 0, 0.5, 0.25], ["As", "8i", 0.249, 0.249, 0.1242]], "relaxed_in": "r²SCAN", "starting_structure": "a calculated one from the Alexandria database"}, "values": {"mean_charges_e": {"Zn": 0.55, "Ga": 0.72, "As": -0.68}, "mean_basin_volumes_Å3": {"Zn": 15.9, "Ga": 16.9, "As": 28.5}}, "ground_state": {"method": "r²SCAN", "program": "our DFT code", "energy_above_hull_meV_per_atom": 51, "magnetic_order": "none"}, "run_times": {"this_property": ["Our DFT code, r²SCAN single point with Bader charges (8 atoms, 600 k-points): 29 s on 4 vCPUs (AMD EPYC)."]}}